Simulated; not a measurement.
{"formula": "Mg2ZrNi9", "space_group": "R-3m", "property": "relaxed structure and formation energy", "method": {"name": "r²SCAN", "program": "dft", "known_error": "On magnetic metals in our tests, it missed measured formation enthalpies by 0.08 eV per atom and volumes by 2% on average. Its competing phases and elements may have used any of our builds. Put on one zero, their energies agreed within 0.13 meV per atom in nine of ten, but about one magnetic run in fifty ended in another state."}, "notes": ["A learned potential took the relaxation's first steps, and DFT finished it. No distortion of lower symmetry was looked for, except any that an order of spins or orbitals brings, so the crystal may be unstable against one.", "The hull is built from a list of measured and predicted phases of these elements, in the same method. Most of those were relaxed by a learned potential and then loosely by DFT, which in a few left the potential's cell as it was.", "In our tests the cohesive energies of 22 transition metals missed by 0.4 eV per atom on average, and a compound carries its elements' errors in proportion.", "The states at the Fermi level are averaged over about 0.1 eV.", "A label such as Ni1 counts that element's sites, in the structure's order.", "The formation energy is relative to hcp Mg, ω-Zr (lower in r²SCAN than its usual form) and ferromagnetic fcc Ni.", "Our list of phases has no other structure of this formula, so none was compared."], "caution": "Some of these results are doubtful; see the notes after them.", "values": {"formation_energy_eV_per_atom": -0.225, "energy_above_hull_meV_per_atom": 10, "cohesive_energy_eV_per_atom": 4.47, "band_gap_eV": 0.0, "states_at_fermi_level_per_eV_per_atom": 0.75, "unenhanced_sommerfeld_coefficient_mJ_per_K2_per_mol_of_atoms": 1.77, "density_g_per_cm3": 7.33, "volume_Å3_per_atom": 12.6, "magnetic_order": "ferromagnetic", "kind_of_order_is_decided_in_this_method": true, "net_moment_μB_per_formula_unit": 2.63, "dimensions_of_bonding": 3, "is_polar": false, "nearest_neighbours_Å": {"Ni–Ni": 2.35, "Zr–Ni": 2.73, "Mg–Ni": 2.75}, "neighbours": {"Mg": "12 Ni (6 at 2.75, 3 at 2.79 and 3 at 2.84 Å), 3 Mg at 2.95 Å and 1 Zr at 3.34 Å", "Zr": "18 Ni (6 at 2.73 and 12 at 3.07 Å) and 2 Mg at 3.34 Å", "Ni1": "6 Ni at 2.38 Å and 6 Mg at 2.79 Å [icosahedron]", "Ni2": "9 Ni (3 at 2.38, 3 at 2.39 and 3 at 2.73 Å) and 3 Zr at 2.73 Å", "Ni3": "7 Ni (2 at 2.35, 4 at 2.38 and 1 at 2.39 Å), 3 Mg (2 at 2.75 and 1 at 2.84 Å) and 2 Zr at 3.07 Å [icosahedron]"}, "lowest_mixture_of_other_formulas": [{"formula": "MgNi2", "space_group": "P6_3/mmc", "share_of_atoms": 0.5, "formation_energy_eV_per_atom": -0.167, "structure_is_from": "the Materials Project"}, {"formula": "ZrNi5", "space_group": "F-43m", "share_of_atoms": 0.5, "formation_energy_eV_per_atom": -0.302, "structure_is_from": "the Materials Project"}], "energy_above_that_mixture_meV_per_atom": 10}, "structure": {"cell": {"a": 4.735, "c": 23.37}, "sites": [["Mg", "6c", 0, 0, 0.1431], ["Zr", "3a", 0, 0, 0], ["Ni", "3b", 0, 0, 0.5], ["Ni", "6c", 0, 0, 0.334], ["Ni", "18h", 0.1655, 0.8345, 0.2498]], "relaxed_in": "r²SCAN", "before_relaxation": {"source": "a calculated one from the Alexandria database", "space_group": "R-3m", "cell": {"a": 4.782, "c": 23.616}, "sites": [["Mg", "6c", 0, 0, 0.143], ["Zr", "3a", 0, 0, 0], ["Ni", "3b", 0, 0, 0.5], ["Ni", "6c", 0, 0, 0.3338], ["Ni", "18h", 0.1655, 0.8345, 0.2495]]}}, "notes_on_the_results": {"notes": ["The relaxed crystal is itself among the listed phases, one from Alexandria.", "DFT often gives a metal weak moments that the real one lacks, so this one's may not be real."]}, "run_times": {"relaxation_and_ground_state": ["The learned potential PET-OMat, first guess at the structure, which DFT may not use (12 atoms): 10 s on 4 vCPUs (AMD EPYC).", "r²SCAN single point, 9 runs (12 atoms): from 12 s (64 k-points, spin-polarised) to 43 s (338 k-points, spin-polarised, light settings) on 4 vCPUs, summing to 3.7 min.", "r²SCAN single point (12 atoms, 784 k-points, spin-polarised): 23 s on 16 vCPUs (AMD EPYC).", "r²SCAN relaxation, 3 runs (12 atoms): from 10 s (256 k-points, 6 steps) to 14 s (784 k-points, 4 steps) on 16 vCPUs (AMD EPYC), summing to 38 s.", "r²SCAN single point with band energies (12 atoms, 784 k-points, bands at 154 k-points, spin-polarised): 30 s on 16 vCPUs (AMD EPYC).", "Together these used 40 vCPU-minutes."]}}